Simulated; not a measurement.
{"subject": "a clean grain boundary", "material": "Ru (hcp)", "boundary": "(20-27)[1-210] symmetric tilt boundary", "method": "Plane-wave PAW DFT in our DFT code, at 0 K, without vibrations or spin–orbit coupling. The cell is a periodic bicrystal of 106 atoms, with two equivalent boundaries about 14 Å apart. r²SCAN relaxed its atoms (to 0.01 eV/Å, from a shaken start in place of the program's test for saddles) and its third vector, with the other two held at r²SCAN's bulk lattice. The boundary's energy is the bicrystal's excess over the perfect crystal, on the same k-points in the plane. The work of separation is the energy to part one boundary into two faces in the same repeat, so it has no plastic work and no larger reconstruction. The faces are as the cut leaves them, and may keep part of the boundary. r²SCAN relaxed the faces on a coarser mesh, and their energy is on the bicrystal's. The values in PBEsol and RPBE are single points on r²SCAN's structures, scaled evenly to each method's own bulk volume. The bicrystal's mesh has 64 k-points, a Gaussian smearing of 0.15 eV is extrapolated to none, and the smooth cutoff's middle is 450 eV in r²SCAN, 450 eV in PBEsol and 450 eV in RPBE. The search for lower electronic states was on for these energies.", "search": "Potentials only proposed the structures. 4,865 trials, many with annealing, varied the grains' slide and the boundary's number of atoms, in repeats of up to 2 coincidence cells. Most ran on the learned potential NEP89, and the learned potential PET-MAD ranked the best. The first two searches, which were independent, ended on the same energy. r²SCAN relaxed 3 candidates, and this is the lowest that ended soundly, or the simplest within 0.003 J/m² plus 0.7% of it. The cut is the weakest that the potential found among 76 flat and wavy ones, with the two weakest compared in r²SCAN.", "lab_check": "This sort missed its lab check, of clean boundaries in metals. The median of three of our higher-energy boundaries stood for a polycrystal. The energies were measured hot, and ours are at 0 K. Works of separation are unchecked.", "our_tests": "These are of samples from all our crystals. Of 62 boundaries searched again, about three times as long and from other seeds, 4 fell by 3 to 5% in energy and no other by over 1%. In 30, grains 1.7 times as thick changed the energy by 1.3% on average (at most 6.5%), and the excess volume by 0.03 Å (10% of its mean). Relaxing 13 again, with no symmetry and the program's own tolerances and test for saddles, left 12 within 0.5%, while one grain of the other transformed. On six, VASP's r²SCAN was within 3% of our DFT code's in the work of separation, and in the energy within 4%, or 0.003 J/m² for a twin of 0.02.", "doubts": ["Some of these results are doubtful; see the notes after them."], "geometry": {"relation": "The upper grain is the lower one turned by 180° about the boundary's normal.", "disorientation_deg": 55, "lower_grain's_directions": {"x": "[1-210]", "y": "[70-7-4]"}, "r²SCAN_lattice_constants_A": [2.704, 2.704, 4.262], "in_series": ["symmetric tilt about [1-210], at 55° (the tilt angle, which is 0° on (0001))"]}, "boundary_energy_J_m2": {"r²SCAN": 1.654, "PBEsol": 1.731, "RPBE": 1.499}, "work_of_separation_J_m2": {"r²SCAN": 5.25, "PBEsol": 5.67, "RPBE": 4.41}, "agreement": "The methods agree on the sign of the boundary's energy, and span 14% of r²SCAN's value. The methods agree on the sign of the work of separation, and span 24% of r²SCAN's value.", "r²SCAN_form": {"about": "A bond joins atoms within 3.24 Å. An atom is disturbed if its nearest shells, of twelve or more atoms, lie, as a root mean square, over a tenth of the shortest bond from their places in either grain. A hole's radius is the distance from its middle to the nearest nucleus. Counts are for one boundary.", "excess_volume_A3_per_A2": 0.18, "repeat_in_coincidence_cells": 1, "repeat's_area_A2": 50.0, "the_boundary's_plane_is": "no mirror or glide plane", "disturbed_atoms_per_nm2": 30.0, "net_bonds_missing_per_nm2": 8.0, "bonds_cut_in_separation_per_nm2": 52.0, "shortest_distances_A": {"bicrystal": {"Ru–Ru": 2.49}, "bulk": {"Ru–Ru": 2.64}}, "roomiest_hole's_radius_A": {"bicrystal": 2.12, "bulk": 1.89}}, "r²SCAN_sites": {"about": "The 12 most disturbed of the boundary's unlike sites, and then the bulk's.", "columns": ["element", "height_over_the_boundary_A", "in_each_repeat", "bonds", "shortest_bond_A", "mean_bond_A", "voronoi_volume_A3", "bader_charge_e"], "rows": [["Ru", -2.01, 1, 12, 2.66, 2.69, 13.8, -0.03], ["Ru", -0.15, 1, 10, 2.52, 2.61, 13.8, -0.03], ["Ru", -1.79, 1, 12, 2.64, 2.73, 14.5, 0.01], ["Ru", -0.41, 1, 12, 2.65, 2.7, 14.2, 0.02], ["Ru", 1.81, 1, 12, 2.55, 2.64, 13.1, -0.03], ["Ru", 3.01, 1, 11, 2.52, 2.6, 12.9, -0.04], ["Ru", -0.62, 1, 13, 2.62, 2.79, 14.7, -0.02], ["Ru", 0.84, 1, 11, 2.49, 2.64, 13.6, 0.01], ["Ru", 0.95, 1, 11, 2.52, 2.64, 13.7, 0.02], ["Ru", -0.55, 1, 11, 2.57, 2.66, 14.0, 0.01], ["Ru", -3.1, 1, 11, 2.57, 2.66, 14.0, 0.0], ["Ru", -1.65, 1, 11, 2.49, 2.66, 13.9, 0.0], ["Ru", "bulk", null, 12, 2.64, 2.67, 13.5, 0.0]]}, "r²SCAN_other_forms": [{"repeat_in_coincidence_cells": 1, "boundary_energy_J_m2": 1.667, "excess_volume_A3_per_A2": 0.15}, {"repeat_in_coincidence_cells": 1, "boundary_energy_J_m2": 1.735, "excess_volume_A3_per_A2": 0.18}], "r²SCAN_structure": {"about": "The relaxed bicrystal, in Cartesian Å. One boundary lies at z = 14.49, and the other at about 0.", "cell": [[2.704, 0.0, 0.0], [-1.352, 18.477, 0.0], [0.0, 0.0, 28.987]], "atoms": ["Ru -0.68 16.04 0.51", "Ru -0.68 12.25 0.77", "Ru 2.03 2.00 0.84", "Ru 0.68 6.39 0.95", "Ru 0.68 18.02 1.76", "Ru 0.68 3.94 1.81", "Ru -0.68 9.82 1.90", "Ru 0.68 14.28 2.06", "Ru 0.68 1.54 2.97", "Ru 2.03 5.87 3.01", "Ru 0.68 11.82 3.07", "Ru -0.68 16.29 3.19", "Ru 0.68 8.06 3.51", "Ru 2.03 3.56 4.08", "Ru -0.68 13.89 4.29", "Ru 0.68 18.31 4.39", "Ru -0.68 10.13 4.63", "Ru 0.68 5.66 5.16", "Ru 0.68 15.94 5.45", "Ru 0.68 1.89 5.53", "Ru 0.68 12.18 5.78", "Ru 2.03 7.80 5.91", "Ru -0.68 18.01 6.61", "Ru 2.03 3.98 6.61", "Ru -0.68 14.25 6.92", "Ru 0.68 9.83 6.99", "Ru 0.68 6.11 7.63", "Ru 2.03 1.61 7.77", "Ru -0.68 11.90 8.05", "Ru 0.68 16.33 8.08", "Ru 2.03 8.16 8.60", "Ru 0.68 3.69 8.81", "Ru 0.68 13.96 9.20", "Ru -0.68 18.41 9.23", "Ru 0.68 10.23 9.63", "Ru 2.03 5.79 9.86", "Ru -0.68 16.03 10.29", "Ru 2.03 2.06 10.40", "Ru -0.68 12.28 10.68", "Ru 0.68 7.88 10.88", "Ru 0.68 4.17 11.39", "Ru 0.68 18.18 11.46", "Ru 0.68 14.37 11.84", "Ru -0.68 9.87 11.85", "Ru 2.03 6.22 12.48", "Ru 0.68 1.82 12.70", "Ru -0.68 16.48 12.85", "Ru 0.68 11.98 12.90", "Ru 0.68 8.07 13.88", "Ru 0.68 4.44 13.95", "Ru 0.68 18.47 14.05", "Ru -0.68 13.96 14.09", "Ru -0.68 10.26 14.34", "Ru 2.03 2.44 15.00", "Ru 2.03 6.23 15.27", "Ru -0.68 16.47 15.33", "Ru 0.68 12.08 15.45", "Ru 0.68 0.45 16.26", "Ru 0.68 14.54 16.31", "Ru 2.03 8.66 16.39", "Ru 0.68 4.20 16.55", "Ru 0.68 16.93 17.46", "Ru -0.68 12.61 17.51", "Ru 0.68 6.66 17.56", "Ru 2.03 2.19 17.68", "Ru 0.68 10.41 18.00", "Ru -0.68 14.92 18.58", "Ru 2.03 4.59 18.78", "Ru 0.68 0.17 18.89", "Ru 2.03 8.34 19.12", "Ru 0.68 12.82 19.65", "Ru 0.68 2.54 19.95", "Ru 0.68 16.58 20.03", "Ru 0.68 6.30 20.27", "Ru -0.68 10.68 20.40", "Ru 2.03 0.47 21.10", "Ru -0.68 14.50 21.11", "Ru 2.03 4.22 21.42", "Ru 0.68 8.65 21.48", "Ru 0.68 12.36 22.12", "Ru -0.68 16.87 22.26", "Ru 2.03 6.58 22.54", "Ru 0.68 2.15 22.58", "Ru -0.68 10.32 23.10", "Ru 0.68 14.78 23.30", "Ru 0.68 4.51 23.69", "Ru 2.03 0.06 23.72", "Ru 0.68 8.25 24.12", "Ru -0.68 12.69 24.36", "Ru 2.03 2.45 24.78", "Ru -0.68 16.42 24.89", "Ru 2.03 6.20 25.18", "Ru 0.68 10.60 25.37", "Ru 0.68 14.30 25.88", "Ru 0.68 0.29 25.95", "Ru 0.68 4.11 26.33", "Ru 2.03 8.61 26.34", "Ru -0.68 12.26 26.98", "Ru 0.68 16.66 27.19", "Ru 2.03 2.00 27.34", "Ru 0.68 6.50 27.39", "Ru 0.68 10.41 28.37", "Ru 0.68 14.04 28.44", "Ru 0.68 0.01 28.54", "Ru 2.03 4.52 28.58", "Ru 2.03 8.21 28.83"]}, "notes_on_the_results": {"doubts": ["Few or none of the search's random starts led straight to this form, so a lower one may well exist.", "With all its atoms free, the cleaved cell's thin grains or its second boundary changed, and r²SCAN's work of separation was 5.19 J/m². So the half of it around that boundary was held, which can leave the work a few per cent high.", "On the final mesh the cleaved cell has a force of 1.0 eV/Å left, counting its held atoms.", "In r²SCAN the cleaved cell is spin-polarised."]}, "run_times": ["search for the boundary's low forms, on the learned potential NEP89 (in LAMMPS) and the learned potential PET-MAD, 4 runs: 1,346 to 1,673 s each on 16 vCPUs (AMD EPYC, Intel Xeon).", "r²SCAN relaxation of the bulk, in our DFT code (2 atoms): 21 s on 16 vCPUs (AMD EPYC).", "r²SCAN relaxation of one form of the boundary, with single points of it and of the perfect crystal, in our DFT code, 3 runs (106 to 120 atoms): 655 to 868 s each on 16 vCPUs (AMD EPYC).", "r²SCAN single points of the bicrystal and the perfect crystal, in our DFT code, 3 runs (106 to 120 atoms): 1,725 to 2,638 s each on 32 vCPUs (AMD EPYC, Intel Xeon).", "search for the weakest cut, on the learned potential PET-MAD, 2 runs (106 atoms): 173 to 207 s each on 16 vCPUs (AMD EPYC).", "r²SCAN relaxation and single point of the cleaved cell, in our DFT code, 4 runs (106 atoms): 3,099 to 5,286 s each on 32 vCPUs (AMD EPYC, Intel Xeon).", "PBEsol relaxation of the bulk, in our DFT code (2 atoms): 17 s on 16 vCPUs (AMD EPYC).", "PBEsol single points of the bicrystal and the perfect crystal, in our DFT code (106 atoms): 1,603 s on 16 vCPUs (AMD EPYC).", "PBEsol single point of the cleaved cell, in our DFT code (106 atoms): 794 s on 32 vCPUs (AMD EPYC).", "RPBE relaxation of the bulk, in our DFT code (2 atoms): 17 s on 16 vCPUs (AMD EPYC).", "RPBE single points of the bicrystal and the perfect crystal, in our DFT code (106 atoms): 2,672 s on 16 vCPUs (Intel Xeon).", "RPBE single point of the cleaved cell, in our DFT code (106 atoms): 931 s on 32 vCPUs (AMD EPYC)."]}